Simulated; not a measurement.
{"formula": "Rb2NaDyCl6", "space_group": "Fm-3m", "property": "effective masses", "method": {"name": "r²SCAN+rVV10 without spin–orbit coupling or phonons, as the bare bands' conductivity masses, averaged over each edge's carriers at 300 K", "program": "Our DFT code and BoltzTraP2 26.3.1", "known_error": "We have no test with 4f electrons in the core, and in our tests against HSE06 with spin–orbit coupling, r²SCAN's mean masses were 8% off for the electrons of 12 semiconductors and 13% off for the holes of nine, which were mostly too light."}, "notes": ["The distance to the next band is the least at one k-point, among the states within 0.1 eV of the edge.", "Real 4f levels, which are left out, can lie within the gap, and then take the place of a band edge.", "Spin–orbit coupling splits a degenerate valence top, and in our tests on nine cubic crystals made the holes' density-of-states mass 1.8 times lighter.", "The remaining notes are on the crystal's structure and ground state.", "Dy is calculated as trivalent, with its 4f electrons held in the core, so their moment and levels are left out. Its PAW file is pslibrary's, regenerated with an added f projector that was set by agreement with VASP.", "The gap in r²SCAN+rVV10 is usually too narrow, but the 4f levels that are left out, above all Pr's and Tb's, can really lie inside a wide gap, and make the real one narrower still."], "values": {"electron_mass_mₑ": 1.8, "electron_density_of_states_mass_mₑ": 4.0, "effective_density_of_conduction_states_at_300_K_per_cm3": 2e+20, "conduction_bottom_at": "Γ", "distance_to_the_next_conduction_band_eV": 0.0, "hole_mass_mₑ": 2.2, "hole_density_of_states_mass_mₑ": 8.7, "effective_density_of_valence_states_at_300_K_per_cm3": 6.4e+20, "valence_top_at": "Γ", "distance_to_the_next_valence_band_eV": 0.0}, "structure": {"cell": {"a": 10.533}, "sites": [["Rb", "8c", 0.25, 0.25, 0.25], ["Na", "4a", 0, 0, 0], ["Dy", "4b", 0.5, 0.5, 0.5], ["Cl", "24e", 0.2528, 0, 0]], "relaxed_in": "r²SCAN+rVV10", "starting_structure": "a calculated one from the Materials Project"}, "ground_state": {"method": "r²SCAN+rVV10", "program": "our DFT code", "energy_above_hull_meV_per_atom": 15, "magnetic_order_without_4f_moments": "none"}, "notes_on_the_results": {"notes": ["Three bands meet at the conduction bottom, to within 5 meV.", "Three bands meet at the valence top, to within 5 meV.", "The remaining notes are on the crystal's structure and ground state.", "The crystal lies 15 meV per atom above another structure of this formula, one from Alexandria in space group P2_1/c."]}, "run_times": {"this_property": ["Our DFT code, r²SCAN+rVV10 single point with band energies, 3 runs (10 atoms, 3×3×3 k-mesh): from 7 s (bands at 1 k-point) to 12 s (bands at 16 k-points) on 4 vCPUs (Intel Xeon), summing to 29 s.", "Our DFT code, r²SCAN+rVV10 single point with band energies, 4 runs (10 atoms, 3×3×3 k-mesh): from 7 s (bands at 80 k-points) to 16 s (bands at 320 k-points) on 16 vCPUs (Intel Xeon), summing to 47 s.", "BoltzTraP2, band interpolation and Boltzmann transport (10 atoms, 10 bands, 268 irreducible k-points): 15 s on 4 vCPUs (AMD EPYC).", "Together these used 15 vCPU-minutes."]}}